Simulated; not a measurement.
{"formula": "Ta3Mo7", "space_group": "C2/m", "property": "plasma frequency and Fermi velocity", "method": {"name": "r²SCAN", "program": "The DFT code and BoltzTraP2 26.3.1", "known_error": "In our tests on 28 metals, its plasma frequencies missed the measured ones by 13% in the median and were mostly too high, most of all in the magnets Fe and FeSn, at 1.7 and 2.6 times the measured."}, "notes": ["The sums over the Fermi surface are at 300 K, without spin–orbit coupling. The plasma frequency is Drude's, unscreened. All electrons are taken to have one mean free path λ, which isn't calculated. Correlations that make electrons heavier are left out."], "caution": "Some of these results are doubtful; see the notes after them.", "structure": {"cell": {"a": 13.54, "b": 4.513, "c": 5.523, "beta": 105.79}, "sites": [["Ta", "2a", 0, 0, 0], ["Ta", "4i", 0.1993, 0, 0.8023], ["Mo", "2c", 0, 0, 0.5], ["Mo", "4i", 0.1998, 0, 0.3035], ["Mo", "4i", 0.3994, 0, 0.6006], ["Mo", "4i", 0.4014, 0, 0.1027]], "relaxed_in": "r²SCAN", "starting_structure": "a calculated one from the Alexandria database"}, "values": {"plasma_frequency_eV": 6.79, "rms_fermi_velocity_1e5_m_per_s": 7.92, "resistivity_times_mean_free_path_1e-16_ohm_m2": 8.95, "lowest_plasma_frequency_eV": 6.57, "highest_plasma_frequency_eV": 7.01, "resistivity_times_mean_free_path_along_best_axis_1e-16_ohm_m2": 8.48, "resistivity_times_mean_free_path_along_worst_axis_1e-16_ohm_m2": 9.31}, "ground_state": {"method": "r²SCAN", "program": "dft", "energy_above_hull_meV_per_atom": 21, "magnetic_order": "none"}, "notes_on_the_results": {"notes": ["The plasma frequency is 7.01 eV at 19° from the normal to the bc plane, 6.79 along b and 6.57 at 19° from c, with a root mean square of 6.79. On their own k-mesh, these sums have 0.46 states per eV and atom at the Fermi level.", "The resistivity times λ is 8.48 × 10⁻¹⁶ Ω m² at 16° from [101], 9.10 along b and 9.31 at 24° from c, with a harmonic mean of 8.95.", "A check of the slopes at some points suggests that the interpolation makes the plasma frequency about 6% too low.", "The remaining notes are on the crystal's structure and ground state.", "Another structure of this formula, one from our own calculations in space group Amm2, lies 19 meV per atom below the crystal."]}, "run_times": {"this_property": ["r²SCAN single point with band energies, 16 runs (10 atoms, 315 k-points): from 9 s (bands at 138 k-points) to 32 s (bands at 1,279 k-points) on 16 vCPUs (AMD EPYC), summing to 5.6 min.", "BoltzTraP2, band interpolation and Boltzmann transport, 4 runs (10 atoms, 9 bands): from 9 s (138 irreducible k-points) to 62 s (2,806 irreducible k-points) on 4 vCPUs (AMD EPYC), summing to 1.7 min.", "BoltzTraP2, band interpolation and Boltzmann transport (10 atoms, 9 bands, 7,676 irreducible k-points): 2.8 min on 32 vCPUs (AMD EPYC).", "Together these used 3.1 vCPU-hours."]}}